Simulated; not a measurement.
{"subject": "A step of wet etching: the Si–N bond of Si(OSi(OH)₃)(OH)₂–NHSiH₃, attacked in water by HF₂⁻, with 3 further water molecules", "context": "The cluster is a free molecule that stands for one site of nitride with silica on it, with no lattice to hold it. The etchant is met in buffered and dilute HF. Clusters and etchants are crossed systematically, so this needn't be a workable etch, and one step's rate isn't a film's etch rate.", "cluster_smiles": "O[Si](O)(O)O[Si:1](O)(O)[NH:2][SiH3]", "etchant_smiles": "[F-:3].F", "numbered_atoms": "1 is the centre, 2 leaves it, and 3 or an atom like it attacks. Protons on N, O, S and halogens are free to move, so the names are of the starting forms.", "total_charge": -1, "method": {"search": "A learned potential (OrbMol-v2), with a correction for the solvent that we fitted to DFT, searched at random for the complexes, intermediates and saddles, with protons passing directly or by way of the other molecules. It kept only paths on which the named etchant breaks the named bond, though a water may bind the centre too, and which leave the cluster's other bonds whole. So an attack by another of the molecules, on another bond or on a capping group may be faster. Most of that search ran on a quicker network that we taught to copy the potential, which then refined the lowest. All structures are closed shells, so no path by way of radicals, or of the solid's own electrons and holes, was searched.", "structures_and_vibrations": "B3LYP-D4 in PySCF, in a C-PCM continuum of water with SMD's radii (but at least 2 Å for metals), then converged the lowest candidates, followed each saddle downhill to both its ends by relaxations in short steps, and gave the vibrations, by differences of its forces. Its basis is def2-SVP on H to F, and def2-TZVP on heavier atoms without the main groups' f functions, with diffuse functions on N, chalcogens and halogens. Every structure, vibration and energy here is from DFT or beyond. ", "energies": "Final energies are single points by PySCF, in the def2-TZVPD basis with density fitting, in SMD's continuum of water at 25 °C, with SMD18's radii for Br and I and at least 2 Å for each metal. Elements past Kr have def2's scalar-relativistic core potentials, and there is no other relativity, no spin–orbit coupling and no counterpoise correction. The second continuum is C-PCM, with 1.2 times the van der Waals radii (1.32 Å for H, and at least 2.4 Å for metals) and no surface tensions. The values in a vacuum are on the same structures. There most ions with two or more negative charges don't bind their last electrons, which only the basis holds in. CCSD(T) is a composite estimate of its basis limit in a vacuum, with ωB97M-V's solvation energy added: Hartree–Fock in quadruple zeta, MP2's correlation extrapolated from triple and quadruple zeta (both by PySCF), and Psi4's DLPNO-CCSD(T) less its local MP2 in triple zeta, with its normal cut-offs, but for a tight one on pairs and looser ones on triples. The bases are jun-cc-pV(n+d)Z for H, B to F and Al to Cl, cc-pwCVnZ for the d block, and aug-cc-pwCVnZ less its highest diffuse shell for the heavier p block, with core potentials from Cu on. The d block's outer cores and the heavier p block's d shells are correlated, and other cores are frozen. On 14 small reactions of ours, the local approximation was 0.014 eV (0.6% of their mean size) from canonical CCSD(T) on average, and at most 0.04 eV (3%), and bound every complex a little too weakly.", "charges_and_bond_orders": "Charges, Wiberg's bond orders (both in intrinsic atomic orbitals) and frontier levels are ωB97M-V's in SMD. Atoms are numbered by their lines in that point's own structure, and angles are in degrees.", "free_energies": "A free energy adds to each method's energy the zero-point and thermal terms of a rigid rotor and harmonic oscillator, with Grimme's free-rotor entropy for soft modes, at 1 mol/L. Each state is the lowest arrangement that was found for it, with no symmetry number or entropy of conformers, so values are for one bond. Changes of conformer and of hydrogen bonds, the moves of protons away from an intermediate's centre or within the reactants' and products' complexes, and a metal's uptake of water are all taken to be fast.", "barriers_and_rates": "The barrier is the largest rise in free energy along the path, from the separate reactants, their complex, or any intermediate that is reached before that rise's top. B3LYP-D4, with estimated thermal terms, judges which minima off the path are so reached. But where such a minimum seemed deep enough to raise the barrier, and its way in lay within about 30 kJ/mol of that top, ωB97M-V at 25 °C settles it for all methods. Every method's barrier is along the path that is lowest by ωB97M-V, which needn't be its own lowest. Rates are Eyring's, with no tunnelling or recrossing. The continuum is that of pure water at 25 °C at every temperature, which is a rough stand-in for a hot or concentrated bath, and its own entropy is counted in the energy. Bringing molecules together costs a gas's entropy here, so a barrier from the separate reactants probably grows too fast with temperature, by roughly 15 kJ/mol in 100 K, and these rates give no reliable activation energy."}, "known_errors": "These calculations missed their check against measurements, in every method. On 31 measured rates of molecules in water, ωB97M-V's barriers are 13 kJ/mol (17%) off on average, which is over a hundredfold in rate. It orders 49 of 53 clearly different pairs of molecules' rates rightly, but its differences are about as far off as the measured ones are large. Against 19 etch rates of Si, Ge and their compounds, each taken as one site's barrier, it's 27 kJ/mol (30%) off, and orders only 16 of 21 clear pairs rightly, so it doesn't predict selectivities. Its 22 activation energies are 30 kJ/mol (51%) too low on average. No molecule tested an oxidation, fluoride's attack on Si, or any bond of Si or Ge but Si–O, and nothing tested HfO₂, ZrO₂, a low-k film or any III–V compound but AlN. For Si–N bonds, ωB97M-V's barriers are 38 kJ/mol (40%) too low on average against six etch rates of silicon nitride, and they wrongly make it faster than silica in dilute HF. In our own tests, three new searches in place of the one, with an earlier and less thorough way of following them up, moved 102 barriers by 4 kJ/mol (6%) on average, 13 of them by over 10, and by at most 26. Converging and vibrating the structures again in a triple-zeta basis on every atom moved 21 smaller cases' barriers by 1.2 kJ/mol (1.4%) on average, and by at most 4. The forces leave out the grid's response. Adding it, on a finer grid, moved 34 structures' free energies by 0.3 kJ/mol on average (0.4% of a typical barrier), and by at most 3.", "separate_reactants": {"about": "The zero of every level is the cluster alone at 1 mol/L, and the etchant together with its waters at 1 mol/L, each in the continuum. The etchant's waters are arranged as in a further search, for forms with fewer hydrogen bonds, whose softer vibrations lower the free energy. ", "cluster": {"centre": "Si6", "centre's_charge": 1.92, "centre's_neighbours": [{"atoms": "Si6–N9", "group": "NH(Si), which leaves", "length_ang": 1.702, "bond_order": 0.79, "charge": -1.21, "hydrogen_bonds_accepted": 0}, {"atoms": "Si6–O5", "group": "O(Si)", "length_ang": 1.635, "bond_order": 0.68, "charge": -1.02, "hydrogen_bonds_accepted": 0, "angle_from_the_leaving_atom": 104}, {"atoms": "Si6–O7", "group": "OH", "length_ang": 1.637, "bond_order": 0.76, "charge": -0.91, "hydrogen_bonds_accepted": 0, "angle_from_the_leaving_atom": 115}, {"atoms": "Si6–O8", "group": "OH", "length_ang": 1.64, "bond_order": 0.75, "charge": -0.91, "hydrogen_bonds_accepted": 0, "angle_from_the_leaving_atom": 115}], "highest_filled_eV": -9.941, "lowest_empty_eV": 0.56, "imaginary_modes_counted_as_real_per_cm": ["16i"]}, "etchant_with_its_waters": {"molecules": "HF₂⁻ + 3 H₂O", "highest_filled_eV": -11.33, "imaginary_modes_counted_as_real_per_cm": ["52i"]}}, "mechanism": "associative: the centre takes a new group, and the bond breaks afterwards", "lowest_path_found": [{"point": "the reactants' complex", "molecules": "Si₃H₉NO₆ + 2 F⁻ + H₃O⁺ + 2 H₂O", "free_energy_at_25_C_kJ_per_mol": {"PBE0-D3(BJ)": 6.7, "r²SCAN-D4": -3.3, "LC-ωPBE-D3(BJ)": 22.5, "ωB97M-V in C-PCM": 14.5}, "energy_without_thermal_terms_by_ωB97M-V_kJ_per_mol": -76.1, "centre": "Si6", "centre's_charge": 1.89, "centre's_neighbours": [{"atoms": "Si6–N9", "group": "NH(Si), which leaves", "length_ang": 1.702, "bond_order": 0.79, "charge": -1.2, "hydrogen_bonds_accepted": 0}, {"atoms": "Si6–O5", "group": "O(Si)", "length_ang": 1.64, "bond_order": 0.68, "charge": -1.02, "hydrogen_bonds_accepted": 0, "angle_from_the_leaving_atom": 104}, {"atoms": "Si6–O7", "group": "OH", "length_ang": 1.644, "bond_order": 0.74, "charge": -0.91, "hydrogen_bonds_accepted": 1, "angle_from_the_leaving_atom": 110}, {"atoms": "Si6–O8", "group": "OH", "length_ang": 1.631, "bond_order": 0.79, "charge": -0.94, "hydrogen_bonds_accepted": 0, "angle_from_the_leaving_atom": 112}]}, {"point": "saddle 1", "what": "Between the two ends of its descents, Si6–F11 forms.", "unstable_mode_per_cm": "130i", "that_mode_mostly_changes": ["Si6–F11"], "free_energy_at_25_C_kJ_per_mol": {"ωB97M-V": 44.7, "PBE0-D3(BJ)": 47.9, "r²SCAN-D4": 35.2, "LC-ωPBE-D3(BJ)": 55.4, "ωB97M-V in C-PCM": 39.0}, "energy_without_thermal_terms_by_ωB97M-V_kJ_per_mol": -52.9, "centre": "Si6", "centre's_charge": 1.88, "centre's_neighbours": [{"atoms": "Si6–N9", "group": "NH(Si), which leaves", "length_ang": 1.707, "bond_order": 0.78, "charge": -1.19, "hydrogen_bonds_accepted": 0}, {"atoms": "Si6–O5", "group": "O(Si)", "length_ang": 1.635, "bond_order": 0.71, "charge": -1.02, "hydrogen_bonds_accepted": 0, "angle_from_the_leaving_atom": 119}, {"atoms": "Si6–O7", "group": "OH", "length_ang": 1.702, "bond_order": 0.61, "charge": -0.84, "hydrogen_bonds_accepted": 1, "angle_from_the_leaving_atom": 103}, {"atoms": "Si6–O8", "group": "OH", "length_ang": 1.648, "bond_order": 0.74, "charge": -0.91, "hydrogen_bonds_accepted": 0, "angle_from_the_leaving_atom": 118}, {"atoms": "Si6–F11", "group": "F", "length_ang": 2.346, "bond_order": 0.15, "charge": -0.66, "hydrogen_bonds_accepted": 2, "angle_from_the_leaving_atom": 78}], "other_imaginary_modes_counted_as_real_per_cm": ["30i"]}, {"point": "intermediate 1", "what": "an adduct", "molecules": "Si₃H₉NO₆F⁻ + HF + 3 H₂O", "free_energy_at_25_C_kJ_per_mol": {"ωB97M-V": 23.8, "PBE0-D3(BJ)": 25.3, "r²SCAN-D4": 12.2, "LC-ωPBE-D3(BJ)": 32.8, "ωB97M-V in C-PCM": 19.3}, "energy_without_thermal_terms_by_ωB97M-V_kJ_per_mol": -75.2, "centre": "Si6", "centre's_charge": 1.86, "centre's_neighbours": [{"atoms": "Si6–N9", "group": "NH(Si), which leaves", "length_ang": 1.744, "bond_order": 0.72, "charge": -1.18, "hydrogen_bonds_accepted": 1}, {"atoms": "Si6–O5", "group": "O(Si)", "length_ang": 1.663, "bond_order": 0.67, "charge": -1.02, "hydrogen_bonds_accepted": 0, "angle_from_the_leaving_atom": 119}, {"atoms": "Si6–O7", "group": "OH", "length_ang": 1.782, "bond_order": 0.51, "charge": -0.81, "hydrogen_bonds_accepted": 1, "angle_from_the_leaving_atom": 94}, {"atoms": "Si6–O8", "group": "OH", "length_ang": 1.673, "bond_order": 0.72, "charge": -0.91, "hydrogen_bonds_accepted": 0, "angle_from_the_leaving_atom": 122}, {"atoms": "Si6–F11", "group": "F", "length_ang": 1.806, "bond_order": 0.41, "charge": -0.61, "hydrogen_bonds_accepted": 1, "angle_from_the_leaving_atom": 87}]}, {"point": "saddle 2", "what": "Between the two ends of its descents, H25 moves from F12 to O15 and H30 moves from O15 to N9.", "unstable_mode_per_cm": "841i", "that_mode_mostly_changes": ["N9–H30", "O15–H30"], "free_energy_at_25_C_kJ_per_mol": {"ωB97M-V": 49.2, "PBE0-D3(BJ)": 44.3, "r²SCAN-D4": 28.8, "LC-ωPBE-D3(BJ)": 53.1, "ωB97M-V in C-PCM": 51.7}, "energy_without_thermal_terms_by_ωB97M-V_kJ_per_mol": -39.0, "centre": "Si6", "centre's_charge": 1.87, "centre's_neighbours": [{"atoms": "Si6–N9", "group": "NH(Si), which leaves", "length_ang": 1.802, "bond_order": 0.61, "charge": -1.09, "hydrogen_bonds_accepted": 1}, {"atoms": "Si6–O5", "group": "O(Si)", "length_ang": 1.672, "bond_order": 0.66, "charge": -1.03, "hydrogen_bonds_accepted": 0, "angle_from_the_leaving_atom": 116}, {"atoms": "Si6–O7", "group": "OH", "length_ang": 1.736, "bond_order": 0.59, "charge": -0.91, "hydrogen_bonds_accepted": 1, "angle_from_the_leaving_atom": 90}, {"atoms": "Si6–O8", "group": "OH", "length_ang": 1.678, "bond_order": 0.72, "charge": -0.91, "hydrogen_bonds_accepted": 0, "angle_from_the_leaving_atom": 125}, {"atoms": "Si6–F11", "group": "F", "length_ang": 1.777, "bond_order": 0.43, "charge": -0.64, "hydrogen_bonds_accepted": 0, "angle_from_the_leaving_atom": 86}], "other_changing_bonds": [{"atoms": "N9–H30", "length_ang": 1.388, "bond_order": 0.34}, {"atoms": "F12–H25", "length_ang": 1.245, "bond_order": 0.32}, {"atoms": "O15–H25", "length_ang": 1.119, "bond_order": 0.52}, {"atoms": "O15–H30", "length_ang": 1.151, "bond_order": 0.49}]}, {"point": "intermediate 2", "what": "an adduct", "molecules": "Si₃H₁₀NO₆F + F⁻ + 3 H₂O", "free_energy_at_25_C_kJ_per_mol": {"ωB97M-V": -8.8, "PBE0-D3(BJ)": -7.0, "r²SCAN-D4": -20.5, "LC-ωPBE-D3(BJ)": -0.7, "ωB97M-V in C-PCM": -9.3}, "energy_without_thermal_terms_by_ωB97M-V_kJ_per_mol": -115.1, "centre": "Si6", "centre's_charge": 1.9, "centre's_neighbours": [{"atoms": "Si6–N9", "group": "NH₂(Si), which leaves", "length_ang": 2.013, "bond_order": 0.4, "charge": -0.95, "hydrogen_bonds_accepted": 0}, {"atoms": "Si6–O5", "group": "O(Si)", "length_ang": 1.649, "bond_order": 0.67, "charge": -1.03, "hydrogen_bonds_accepted": 0, "angle_from_the_leaving_atom": 89}, {"atoms": "Si6–O7", "group": "OH", "length_ang": 1.669, "bond_order": 0.71, "charge": -0.91, "hydrogen_bonds_accepted": 0, "angle_from_the_leaving_atom": 84}, {"atoms": "Si6–O8", "group": "OH", "length_ang": 1.649, "bond_order": 0.76, "charge": -0.93, "hydrogen_bonds_accepted": 0, "angle_from_the_leaving_atom": 92}, {"atoms": "Si6–F12", "group": "F", "length_ang": 1.728, "bond_order": 0.48, "charge": -0.61, "hydrogen_bonds_accepted": 1, "angle_from_the_leaving_atom": 176}]}, {"point": "saddle 3", "what": "Between the two ends of its descents, Si6–N9 breaks.", "unstable_mode_per_cm": "144i", "that_mode_mostly_changes": ["Si6–N9"], "free_energy_at_25_C_kJ_per_mol": {"ωB97M-V": 2.5, "PBE0-D3(BJ)": 6.6, "r²SCAN-D4": -8.9, "LC-ωPBE-D3(BJ)": 14.5, "ωB97M-V in C-PCM": -1.0}, "energy_without_thermal_terms_by_ωB97M-V_kJ_per_mol": -97.9, "centre": "Si6", "centre's_charge": 1.95, "centre's_neighbours": [{"atoms": "Si6–N9", "group": "NH₂(Si), which leaves", "length_ang": 2.475, "bond_order": 0.18, "charge": -0.98, "hydrogen_bonds_accepted": 0}, {"atoms": "Si6–O5", "group": "O(Si)", "length_ang": 1.628, "bond_order": 0.7, "charge": -1.02, "hydrogen_bonds_accepted": 0, "angle_from_the_leaving_atom": 83}, {"atoms": "Si6–O7", "group": "OH", "length_ang": 1.647, "bond_order": 0.74, "charge": -0.9, "hydrogen_bonds_accepted": 0, "angle_from_the_leaving_atom": 78}, {"atoms": "Si6–O8", "group": "OH", "length_ang": 1.629, "bond_order": 0.77, "charge": -0.91, "hydrogen_bonds_accepted": 1, "angle_from_the_leaving_atom": 85}, {"atoms": "Si6–F12", "group": "F", "length_ang": 1.652, "bond_order": 0.56, "charge": -0.62, "hydrogen_bonds_accepted": 0, "angle_from_the_leaving_atom": 176}]}, {"point": "the products' complex", "molecules": "Si₂H₅O₆F + SiH₅N + F⁻ + 3 H₂O", "free_energy_at_25_C_kJ_per_mol": {"ωB97M-V": -30.9, "PBE0-D3(BJ)": -39.4, "r²SCAN-D4": -50.9, "LC-ωPBE-D3(BJ)": -23.5, "ωB97M-V in C-PCM": -40.6}, "energy_without_thermal_terms_by_ωB97M-V_kJ_per_mol": -120.5, "centre": "Si6", "centre's_charge": 1.99, "centre's_neighbours": [{"atoms": "Si6–N9", "group": "NH₂(Si), which leaves", "length_ang": 3.711, "bond_order": 0, "charge": -0.99, "hydrogen_bonds_accepted": 1}, {"atoms": "Si6–O5", "group": "O(Si)", "length_ang": 1.613, "bond_order": 0.73, "charge": -1.03, "hydrogen_bonds_accepted": 0}, {"atoms": "Si6–O7", "group": "OH", "length_ang": 1.611, "bond_order": 0.82, "charge": -0.95, "hydrogen_bonds_accepted": 0}, {"atoms": "Si6–O8", "group": "OH", "length_ang": 1.622, "bond_order": 0.77, "charge": -0.92, "hydrogen_bonds_accepted": 1}, {"atoms": "Si6–F11", "group": "F", "length_ang": 1.614, "bond_order": 0.61, "charge": -0.59, "hydrogen_bonds_accepted": 0}]}], "barrier": {"at_25_C_kJ_per_mol": {"ωB97M-V": 49.2, "PBE0-D3(BJ)": 47.9, "r²SCAN-D4": 38.5, "LC-ωPBE-D3(BJ)": 55.4, "ωB97M-V in C-PCM": 51.7}, "range_over_the_methods_kJ_per_mol": 16.9, "that_range_as_percent_of_ωB97M-V's_barrier": 34, "by_ωB97M-V_it_runs": "from the separate reactants to saddle 2", "its_parts_by_ωB97M-V_kJ_per_mol": {"energy_in_a_vacuum": -81.6, "the_continuum": 42.6, "zero_point_energy": 14.1, "thermal_enthalpy": -13.2, "minus_T_times_entropy": 87.3}, "the_same_rise_by_the_structures'_B3LYP-D4_kJ_per_mol": 53.0}, "rates": [{"celsius": 25, "barrier_by_ωB97M-V_kJ_per_mol": 49.2, "log10_of_the_rate_per_second_with_1_mol_per_L_of_etchant": {"ωB97M-V": 4.2, "PBE0-D3(BJ)": 4.4, "r²SCAN-D4": 6.0, "LC-ωPBE-D3(BJ)": 3.1, "ωB97M-V in C-PCM": 3.7}, "log10_of_the_dilute_rate_constant_from_the_separate_reactants_by_ωB97M-V_L_per_mol_s": 4.2}, {"celsius": 80, "barrier_by_ωB97M-V_kJ_per_mol": 64.2, "log10_of_the_rate_per_second_with_1_mol_per_L_of_etchant": {"ωB97M-V": 3.4, "PBE0-D3(BJ)": 3.6, "r²SCAN-D4": 5.5, "LC-ωPBE-D3(BJ)": 2.5, "ωB97M-V in C-PCM": 3.0}}], "another_path": {"mechanism": "associative: the centre takes a new group, and the bond breaks afterwards", "points": ["the reactants' complex", {"point": "saddle 4", "what": "Between the two ends of its descents, Si6–F11 forms.", "unstable_mode_per_cm": "165i", "that_mode_mostly_changes": ["Si6–F11"], "free_energy_at_25_C_kJ_per_mol": {"ωB97M-V": 52.6, "PBE0-D3(BJ)": 50.2, "r²SCAN-D4": 35.2, "LC-ωPBE-D3(BJ)": 58.4, "ωB97M-V in C-PCM": 47.1}, "energy_without_thermal_terms_by_ωB97M-V_kJ_per_mol": -53.0, "centre": "Si6", "centre's_charge": 1.9, "centre's_neighbours": [{"atoms": "Si6–N9", "group": "NH₂(Si), which leaves", "length_ang": 1.86, "bond_order": 0.52, "charge": -0.97, "hydrogen_bonds_accepted": 0}, {"atoms": "Si6–O5", "group": "O(Si)", "length_ang": 1.613, "bond_order": 0.73, "charge": -1.02, "hydrogen_bonds_accepted": 0, "angle_from_the_leaving_atom": 98}, {"atoms": "Si6–O7", "group": "OH", "length_ang": 1.62, "bond_order": 0.8, "charge": -0.93, "hydrogen_bonds_accepted": 0, "angle_from_the_leaving_atom": 102}, {"atoms": "Si6–O8", "group": "OH", "length_ang": 1.628, "bond_order": 0.79, "charge": -0.9, "hydrogen_bonds_accepted": 0, "angle_from_the_leaving_atom": 97}, {"atoms": "Si6–F11", "group": "F", "length_ang": 2.403, "bond_order": 0.16, "charge": -0.68, "hydrogen_bonds_accepted": 2, "angle_from_the_leaving_atom": 172}]}, "intermediate 2", "saddle 3", "the products' complex"], "barrier_at_25_C_kJ_per_mol": {"ωB97M-V": 52.6, "PBE0-D3(BJ)": 50.2, "r²SCAN-D4": 38.6, "LC-ωPBE-D3(BJ)": 58.4, "ωB97M-V in C-PCM": 47.1}}, "net_reaction": {"about": "That bond's reaction with the neutral reagent, between separate molecules in the continuum with no explicit water, each at 1 mol/L but for water, which is pure. Against eight measured equilibria, ωB97M-V's net reactions are 28 kJ/mol (109%) too favourable for the four in which HF replaces a borate's OH, and 6 (47%) off on average for the rest. Against the NBS tables (Wagman et al., J. Phys. Chem. Ref. Data 11, Suppl. 2, 1982), ωB97M-V in SMD hydrates a lone HF 14 kJ/mol (43%) too weakly, and a water 4 kJ/mol (16%) too strongly, which by itself makes the side with HF too high.", "smiles": "F + O[Si](O)(O)O[Si](O)(O)N[SiH3] >> N[SiH3] + O[Si](O)(O)O[Si](O)(O)F", "free_energy_at_25_C_kJ_per_mol": {"ωB97M-V": -68.6, "PBE0-D3(BJ)": -64.0, "r²SCAN-D4": -74.2, "LC-ωPBE-D3(BJ)": -61.9, "CCSD(T)": -69.9, "ωB97M-V in C-PCM": -72.2}, "energy_without_thermal_terms_by_ωB97M-V_kJ_per_mol": -58.9}, "starts_in_the_search": 10114, "series": ["Si(OH)₂R–NHSiH₃, in which what changes is the group R on the centre", "Si(OSi(OH)₃)(OH)₂–NHSiH₃ with each etchant"], "structures_ang": {"the separate cluster": ["O -2.575 -1.842 -0.080", "Si -1.360 -1.075 -0.852", "O -0.640 -1.980 -2.007", "O -1.985 0.238 -1.595", "O -0.277 -0.688 0.290", "Si 0.190 0.273 1.528", "O 0.645 -0.624 2.820", "O -1.072 1.108 2.158", "N 1.421 1.245 0.867", "Si 2.025 1.239 -0.762", "H -3.312 -2.202 -0.596", "H -0.121 -2.755 -1.745", "H -1.404 0.783 -2.149", "H 1.427 -1.189 2.734", "H -1.462 1.815 1.622", "H 1.875 1.906 1.500", "H 2.972 2.371 -0.892", "H 2.731 -0.025 -1.098", "H 0.921 1.402 -1.743"], "the reactants' complex": ["O 0.993 0.197 1.993", "Si -0.453 0.909 1.650", "O -0.550 2.445 2.208", "O -1.617 0.112 2.443", "O -0.656 0.917 0.038", "Si -0.412 0.294 -1.459", "O 0.998 -0.550 -1.490", "O -1.661 -0.664 -1.889", "N -0.303 1.665 -2.462", "Si -0.348 3.327 -1.966", "F -1.624 -2.439 2.104", "F 1.026 -2.931 -0.517", "O 0.792 -2.480 1.847", "O 2.896 0.545 0.169", "O -1.679 -2.983 -0.539", "H 0.997 -1.509 1.963", "H -0.090 3.144 1.720", "H -1.681 -0.881 2.331", "H 1.014 -1.495 -1.151", "H -1.746 -1.536 -1.409", "H -0.174 1.506 -3.461", "H 0.697 3.631 -0.954", "H -1.657 3.705 -1.371", "H -0.112 4.157 -3.172", "H -1.799 -2.784 0.421", "H 0.941 -2.694 0.815", "H -0.251 -2.538 2.001", "H 2.327 0.192 -0.557", "H 1.760 0.399 1.382", "H 3.081 1.465 -0.074", "H -0.708 -3.126 -0.614"], "saddle 1": ["O -0.734 0.454 -3.206", "Si 0.174 -0.172 -2.006", "O -0.523 -1.514 -1.332", "O 1.591 -0.574 -2.685", "O 0.391 0.907 -0.800", "Si -0.124 1.310 0.699", "O 1.274 2.161 1.164", "O -1.226 2.535 0.725", "N -0.238 0.101 1.898", "Si -1.564 -0.922 2.345", "F -2.056 0.145 0.052", "F 3.488 1.292 0.618", "O 1.410 -2.793 0.285", "O -3.144 1.061 -2.125", "O 3.383 -1.159 -0.774", "H -1.649 0.734 -2.942", "H -1.249 -1.222 -0.730", "H 2.330 -0.786 -2.048", "H 1.266 2.592 2.033", "H -2.127 2.228 0.540", "H 0.558 0.065 2.534", "H -2.839 -0.210 2.596", "H -1.803 -2.086 1.458", "H -1.144 -1.499 3.657", "H 2.582 1.660 0.847", "H 0.664 -2.411 -0.229", "H 1.220 -2.560 1.207", "H -3.291 2.014 -2.030", "H -2.829 0.753 -1.232", "H 2.772 -1.758 -0.281", "H 3.435 -0.343 -0.238"], "intermediate 1": ["O -0.692 0.415 -3.291", "Si 0.196 -0.255 -2.097", "O -0.477 -1.673 -1.558", "O 1.637 -0.618 -2.755", "O 0.370 0.758 -0.839", "Si -0.291 1.092 0.650", "O 1.226 1.901 1.118", "O -1.124 2.528 0.859", "N -0.203 -0.104 1.915", "Si -1.534 -1.062 2.489", "F -1.833 0.306 0.133", "F 3.420 1.273 0.501", "O 1.292 -2.352 0.637", "O -3.060 1.167 -2.150", "O 3.375 -1.146 -0.767", "H -1.583 0.745 -3.013", "H -1.265 -1.565 -1.001", "H 2.357 -0.826 -2.096", "H 1.222 2.366 1.967", "H -2.080 2.452 0.726", "H 0.532 0.055 2.605", "H -2.753 -0.274 2.802", "H -1.908 -2.136 1.537", "H -1.078 -1.708 3.749", "H 2.424 1.546 0.781", "H 0.703 -2.429 -0.139", "H 0.898 -1.596 1.125", "H -3.192 2.127 -2.121", "H -2.770 0.924 -1.245", "H 2.733 -1.638 -0.202", "H 3.459 -0.274 -0.322"], "saddle 2": ["O 0.385 1.450 3.332", "Si -0.245 1.498 1.815", "O -0.465 3.093 1.556", "O -1.675 0.692 1.792", "O 0.758 0.896 0.685", "Si 1.537 -0.550 0.370", "O 2.193 -0.033 -1.152", "O 3.070 -0.797 1.008", "N 0.554 -1.795 -0.485", "Si 0.337 -3.391 0.251", "F 0.855 -1.236 1.861", "F -1.787 1.160 -2.044", "O 0.600 0.693 -3.273", "O -1.598 3.519 -0.857", "O -1.742 -0.720 -0.613", "H 0.636 0.571 3.654", "H -0.894 3.317 0.687", "H -1.840 0.119 1.014", "H 2.847 0.674 -1.071", "H 3.056 -1.112 1.923", "H 0.838 -1.874 -1.466", "H 0.058 -4.327 -0.868", "H 1.549 -3.855 0.962", "H -0.827 -3.384 1.162", "H -1.775 0.155 -1.309", "H 1.166 0.433 -2.508", "H -0.270 0.897 -2.868", "H -1.693 2.638 -1.303", "H -2.500 3.867 -0.791", "H -0.710 -1.229 -0.590", "H -2.419 -1.365 -0.875"], "intermediate 2": ["O -1.236 0.084 -2.032", "Si -1.613 1.040 -0.756", "O -3.233 1.162 -0.621", "O -1.066 2.567 -0.977", "O -0.972 0.411 0.601", "Si -0.304 -0.902 1.343", "O 0.349 -0.689 2.864", "O -0.186 -2.318 0.508", "N 1.505 -0.301 0.697", "Si 2.160 1.198 1.442", "F 1.343 -0.122 -2.130", "F -1.809 -1.408 2.024", "O 1.384 2.491 -2.156", "O 1.497 -2.678 -1.630", "O -4.231 -0.797 0.959", "H -0.257 -0.063 -2.159", "H -3.677 0.458 -0.080", "H -0.163 2.644 -1.380", "H -0.269 -0.856 3.590", "H 0.496 -2.442 -0.195", "H 1.471 -0.202 -0.337", "H 2.943 0.813 2.633", "H 3.047 1.844 0.446", "H 1.053 2.107 1.785", "H 2.170 -1.066 0.864", "H 2.118 2.813 -1.611", "H 1.484 1.501 -2.175", "H 2.417 -2.904 -1.427", "H 1.518 -1.726 -1.916", "H -3.390 -1.093 1.370", "H -4.549 -1.563 0.457"], "saddle 3": ["O -1.421 0.367 -1.778", "Si -1.747 1.186 -0.401", "O -3.357 1.461 -0.291", "O -0.955 2.609 -0.351", "O -1.391 0.280 0.902", "Si -0.849 -1.110 1.553", "O -0.077 -0.979 3.002", "O -0.489 -2.332 0.537", "N 1.357 -0.208 0.889", "Si 1.858 1.146 1.889", "F 1.069 0.060 -2.133", "F -2.281 -1.725 2.103", "O 1.417 2.586 -1.623", "O 1.317 -2.422 -1.423", "O -2.367 -2.302 -1.668", "H -0.443 0.218 -1.986", "H -3.762 2.075 -0.921", "H -0.061 2.668 -0.787", "H -0.615 -1.232 3.769", "H 0.266 -2.316 -0.113", "H 1.307 -0.002 -0.116", "H 2.548 0.612 3.084", "H 2.799 2.036 1.154", "H 0.690 1.958 2.290", "H 1.990 -1.006 0.985", "H 2.186 2.711 -1.046", "H 1.413 1.617 -1.855", "H 2.237 -2.576 -1.164", "H 1.292 -1.485 -1.764", "H -1.814 -2.527 -0.895", "H -2.117 -1.370 -1.840"], "the products' complex": ["O -0.152 -2.306 1.717", "Si 1.064 -1.333 1.264", "O 2.357 -1.710 2.201", "O 1.519 -1.548 -0.281", "O 0.638 0.222 1.535", "Si -0.357 1.490 1.481", "O -1.748 1.230 2.252", "O -0.610 1.987 -0.042", "N 1.375 1.561 -1.800", "Si 3.008 1.584 -1.165", "F 0.398 2.680 2.268", "F -2.311 -1.204 2.490", "O -3.700 -1.336 0.290", "O -2.310 0.235 -1.485", "O -0.147 -1.134 -2.313", "H -0.993 -0.684 -2.034", "H 3.220 -1.347 1.953", "H 0.864 -1.418 -1.021", "H -2.020 0.260 2.388", "H -1.833 0.907 -0.954", "H 1.228 2.214 -2.574", "H 3.000 1.214 0.267", "H 3.922 0.660 -1.885", "H 3.501 2.974 -1.310", "H 0.165 1.891 -0.703", "H -1.009 -1.893 2.050", "H -3.189 -1.335 1.145", "H 1.037 0.644 -2.108", "H -2.810 -0.314 -0.831", "H -3.691 -2.257 -0.010", "H -0.415 -1.936 -2.786"], "saddle 4": ["O -2.956 -0.742 -0.634", "Si -1.536 -0.090 -1.096", "O -0.730 -1.012 -2.187", "O -1.816 1.366 -1.761", "O -0.605 0.073 0.243", "Si 0.861 0.100 0.914", "O 2.101 -0.434 0.017", "O 0.983 -0.089 2.526", "N 1.114 1.941 0.871", "Si 0.119 2.982 1.978", "F 0.363 -2.224 1.271", "F 0.455 2.561 -1.619", "O -2.240 -2.478 1.311", "O 1.744 0.446 -2.501", "O 0.370 -3.198 -1.112", "H -2.840 -1.435 0.072", "H -0.329 -1.865 -1.851", "H -0.989 1.938 -1.776", "H 2.088 -0.151 -0.943", "H 0.813 -1.016 2.773", "H 2.111 2.154 1.014", "H -1.247 2.428 1.979", "H 0.152 4.349 1.419", "H 0.744 2.929 3.312", "H 0.905 2.244 -0.134", "H -1.244 -2.400 1.322", "H -2.419 -3.414 1.140", "H 1.334 1.324 -2.275", "H 0.970 -0.123 -2.686", "H 0.440 -2.867 -0.169", "H 1.283 -3.297 -1.419"]}, "run_times": ["search by a learned potential (OrbMol-v2) plus a model of solvation (31 atoms): 617 s on 32 vCPUs (Intel Xeon).", "convergence of saddles, with the descents to their ends, by B3LYP-D4 in C-PCM water, in PySCF, 4 runs (31 atoms): 673 to 1,166 s each on 16 vCPUs (AMD EPYC, Intel Xeon).", "relaxation of the lowest candidates by B3LYP-D4 in C-PCM water, in PySCF, 4 runs (31 atoms): 542 to 693 s each on 16 vCPUs (AMD EPYC, Intel Xeon).", "vibrations by B3LYP-D4 in C-PCM water, in PySCF, 8 runs (31 atoms): 748 to 1,118 s each on 32 vCPUs (AMD EPYC, Intel Xeon).", "def2-TZVPD single points in PySCF, in four functionals in SMD water, and in ωB97M-V also in C-PCM and a vacuum, 8 runs (31 atoms): 888 to 1,308 s each on 8 vCPUs (AMD EPYC, Intel Xeon).", "search by a learned potential (OrbMol-v2) plus a model of solvation, 3 runs (12 to 19 atoms): 110 to 333 s each on 16 vCPUs (AMD EPYC, Intel Xeon).", "relaxation of the lowest candidates by B3LYP-D4 in C-PCM water, in PySCF, 2 runs (14 to 19 atoms): 283 to 333 s each on 8 vCPUs (AMD EPYC).", "vibrations by B3LYP-D4 in C-PCM water, in PySCF, 2 runs (14 to 19 atoms): 184 to 496 s each on 16 vCPUs (AMD EPYC).", "relaxation of the lowest candidates by B3LYP-D4 in C-PCM water, in PySCF, 3 runs (2 to 12 atoms): 12 to 105 s each on 4 vCPUs (AMD EPYC).", "vibrations by B3LYP-D4 in C-PCM water, in PySCF, 3 runs (2 to 12 atoms): 7 to 189 s each on 4 vCPUs (AMD EPYC).", "search by a learned potential (OrbMol-v2) plus a model of solvation, 2 runs (2 to 7 atoms): 11 to 22 s each on 4 vCPUs (AMD EPYC).", "def2-TZVPD single points in PySCF, in four functionals in SMD water, and in ωB97M-V also in C-PCM and a vacuum, 5 runs (2 to 19 atoms): 11 to 468 s each on 4 vCPUs (AMD EPYC, Intel Xeon)."]}